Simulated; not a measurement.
{"formula": "C7H4CoO2S", "space_group": "C2/c", "property": "Bader charges", "method": {"name": "r²SCAN+rVV10, with Bader's analysis of the density", "program": "our DFT code", "known_error": "In our tests on over 100 crystals, our DFT code's and VASP's mean charges of an element differed by 0.01 e in the median, and by about 0.3 e at most, in perchlorates, where our DFT code's match a calculation with all the electrons."}, "notes": ["Sites are numbered by element in the order of the structure's list, and are given only where an element's atoms differ by 0.05 e or more.", "A Bader charge is not an oxidation state: in a salt it's usually smaller, and in an alloy it also counts how the atoms share the space.", "Our own script averages the atoms' charges, and gives any maximum of the density on a bond between two like atoms of a non-metal or metalloid to those atoms.", "The remaining notes are on the crystal's structure and ground state.", "Without a U, the gap in r²SCAN+rVV10 of a compound with moments on an open d shell can be several times too narrow.", "r²SCAN+rVV10 can choose the wrong magnetic order, or give one to a crystal that really has none."], "structure": {"cell": {"a": 27.707, "b": 7.582, "c": 6.563, "beta": 101.92}, "sites": [["Co", "8f", 0.2228, 0.0529, 0.496], ["H", "8f", 0.0064, 0.185, 0.5445], ["H", "8f", 0.0351, 0.4908, 0.6397], ["H", "8f", 0.0676, 0.0572, 0.067], ["H", "8f", 0.1247, 0.4484, 0.246], ["C", "8f", 0.0455, 0.2134, 0.5916], ["C", "8f", 0.0614, 0.3844, 0.6449], ["C", "8f", 0.0796, 0.0773, 0.6028], ["C", "8f", 0.1115, 0.419, 0.7055], ["C", "8f", 0.1301, 0.1102, 0.6625], ["C", "8f", 0.1461, 0.2844, 0.7111], ["C", "8f", 0.1989, 0.3358, 0.7667], ["O", "8f", 0.2112, 0.4485, 0.9083], ["O", "8f", 0.2298, 0.2706, 0.6666], ["S", "8f", 0.1705, 0.0735, 0.1829]], "relaxed_in": "r²SCAN+rVV10", "starting_structure": "a measured one from the Crystallography Open Database"}, "values": {"mean_charges_e": {"Co": 1.18, "H": 0.06, "C": 0.2, "O": -1.25, "S": -0.34}, "charges_of_unlike_sites_e": {"H1": 0.04, "H2": 0.04, "H3": 0.05, "H4": 0.09, "C1": -0.05, "C2": -0.03, "C3": -0.01, "C4": -0.01, "C5": -0.15, "C6": 0.0, "C7": 1.67}, "mean_basin_volumes_Å3": {"Co": 10.8, "H": 7.2, "C": 10.2, "O": 13.9, "S": 24.0}}, "ground_state": {"method": "r²SCAN+rVV10", "program": "our DFT code", "energy_above_hull_meV_per_atom": 228, "magnetic_order": "antiferromagnetic"}, "notes_on_the_results": {"notes": ["The basins leave out 3% of the cell, where the density is under 0.001 electrons per bohr³."]}, "run_times": {"this_property": ["Our DFT code, r²SCAN+rVV10 single point with Bader charges (60 atoms, 60 k-points, spin-polarised): 3.2 min on 16 vCPUs (AMD EPYC)."]}}